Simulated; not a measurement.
{"formula": "RbTi2(PO4)3", "space_group": "R-3c", "property": "lattice thermal conductivity", "of": {"temperature_K": 300}, "method": {"name": "the phonons' Boltzmann equation with three-phonon, four-phonon and isotope scattering, and wave-like tunnelling between branches, on forces from r²SCAN", "program": "The DFT code, phono3py 4.13 and FourPhonon 1.3, with our own scripts for the force constants", "known_error": "In our test of r²SCAN near 300 K on 44 crystals that are bonded in three dimensions, it lay typically 13% above single crystals' measured values and 50% above polycrystals', and one in ten was off by a factor of 2."}, "notes": ["The conductivity is a mean over directions, for the perfect lattice as it is at 0 K, whether or not that survives to this temperature.", "The force constants were fitted to the forces in 40 randomly displaced supercells, with Born charges found by perturbation theory with r²SCAN.", "The strongest bonds set the cubic forces' share, which says little of a loosely held atom.", "The carriers' medians are weighted by the heat that each mode carries, and that of the free path needn't be the product of the other two. These medians follow whichever modes still carry the heat, so more scattering can raise them.", "Branches are counted from the lowest at each wavevector.", "The phonons' mesh has 225 wavevectors, and a listed mode's share of the heat is that of all its equivalent wavevectors together. The modes nearest Γ also stand for the longer waves that the mesh misses, so their shares, and those of the lowest frequencies, depend on the mesh. The four-phonon rates are sampled at random, so the lifetime and share of a mode that is scattered mostly that way can be far off.", "Tunnelling between branches is in the conductivity, and is left out of the shares of the heat and of the medians.", "An element's sites are numbered in the order in which the structure lists them.", "Wavevectors q are in the reciprocal axes of the conventional cell.", "The remaining notes are on the crystal's structure and ground state.", "In a wide-gap oxide of Ti, V, Nb, Ta, Mo or W, the gap in r²SCAN is typically 0 to 15% below the measured edge of absorption, by our tests."], "structure": {"cell": {"a": 8.335, "c": 23.659}, "sites": [["Rb", "6b", 0, 0, 0], ["Ti", "12c", 0, 0, 0.1511], ["P", "18e", 0.2794, 0, 0.25], ["O", "36f", 0.0314, 0.2011, 0.898], ["O", "36f", 0.0657, 0.2121, 0.1995]], "relaxed_in": "r²SCAN", "starting_structure": "a measured one from the Crystallography Open Database"}, "values": {"conductivity_W_per_m_K": 2.2, "conductivity_by_axis_W_per_m_K": {"a": 2.0, "b": 2.0, "c": 2.5}, "isotopically_pure_conductivity_W_per_m_K": 2.2, "conductivity_in_100_nm_grains_W_per_m_K": 2.0, "conductivity_by_axis_within_one_100_nm_grain_W_per_m_K": {"a": 1.8, "b": 1.8, "c": 2.3}, "frequency_below_which_heat_is_carried_in_100_nm_grains_cm-1": {"50%": 135, "90%": 376}, "percent_of_heat_by_the_lowest_three_branches_in_100_nm_grains": 21, "lattice_thermal_diffusivity_mm2_per_s": 1.0, "isochoric_heat_capacity_MJ_per_m3_K": 2.08, "heat_carriers": {"median_free_path_nm": 2.7, "median_speed_km_per_s": 2.6, "median_lifetime_ps": 1.1, "percent_of_heat_capacity_that_carries_half_the_heat": 4.5}, "frequency_below_which_heat_is_carried_cm-1": {"50%": 115, "90%": 366}, "percent_of_heat_by_frequency_cm-1": {"0 to 50": 28, "50 to 100": 17, "100 to 150": 13, "150 to 200": 11, "200 to 250": 10, "250 to 300": 7, "300 to 350": 3, "350 to 400": 4, "400 to 450": 3, "over 450": 4}, "percent_of_heat_by_branch": {"1": 13, "2": 12, "3": 3, "4": 1, "5": 2, "6": 4, "7 to 108": 64}, "modes_that_carry_the_most_heat": [{"branch": 1, "at": "q = (1/5, 0, 0)", "equivalent_wavevectors": 6, "frequency_cm-1": 34, "speed_km_per_s": 3.0, "lifetime_ps": 18, "percent_of_heat": 5.9}, {"branch": 2, "at": "q = (1/5, 0, 0)", "equivalent_wavevectors": 6, "frequency_cm-1": 46, "speed_km_per_s": 4.7, "lifetime_ps": 5.4, "percent_of_heat": 4.2}, {"branch": 2, "at": "q = (0, 1/5, 1/3)", "equivalent_wavevectors": 6, "frequency_cm-1": 38, "speed_km_per_s": 3.6, "lifetime_ps": 8.2, "percent_of_heat": 3.1}, {"branch": 1, "at": "q = (0, 1/5, 1/3)", "equivalent_wavevectors": 6, "frequency_cm-1": 37, "speed_km_per_s": 2.8, "lifetime_ps": 13, "percent_of_heat": 3.0}, {"branch": 1, "at": "q = (0, 0, 1/3)", "equivalent_wavevectors": 2, "frequency_cm-1": 24, "speed_km_per_s": 4.7, "lifetime_ps": 23, "percent_of_heat": 2.5}, {"branch": 2, "at": "q = (0, 0, 1/3)", "equivalent_wavevectors": 2, "frequency_cm-1": 24, "speed_km_per_s": 4.7, "lifetime_ps": 23, "percent_of_heat": 2.5}, {"branch": 3, "at": "q = (0, 0, 1/3)", "equivalent_wavevectors": 2, "frequency_cm-1": 41, "speed_km_per_s": 8.5, "lifetime_ps": 5.2, "percent_of_heat": 1.9}, {"branch": 2, "at": "q = (1/5, 0, 1/3)", "equivalent_wavevectors": 6, "frequency_cm-1": 42, "speed_km_per_s": 3.6, "lifetime_ps": 4.5, "percent_of_heat": 1.7}], "heat_capacity_weighted_anharmonic_linewidth_percent_of_frequency": 3.2, "cubic_forces_at_classical_thermal_displacements_percent_of_harmonic": 13, "four_phonon_percent_of_heat_carrying_phonons_scattering": 20, "tunnelling_percent_of_conductivity": 35}, "ground_state": {"method": "r²SCAN", "program": "dft", "energy_above_hull_meV_per_atom": 0, "magnetic_order": "none"}, "notes_on_the_results": {"notes": ["The conductivity would be 22% higher without four-phonon scattering, and unchanged in the relaxation-time approximation.", "Our own correction for the longest sound waves, which phono3py's mesh samples poorly, gives 5% of the conductivity.", "The grains' walls are taken to scatter every phonon. The conductivity in grains includes 0.75 W/(m K) of tunnelling, which was calculated again with the walls' scattering added to the modes' widths. The values by axis within one grain include tunnelling.", "Tunnelling isn't calculated again for the mean values without four-phonon scattering and with one isotope of each element, but is held at 0.75 W/(m K).", "By the fitted force constants, the lowest optical mode at Γ is 47 cm⁻¹, moving the atoms mostly perpendicular to c, with 98% of its kinetic energy on O (75% on O1 and 23% on O2); and the lowest mode of the waves that double the cell, at q = (1/2, 0, 1/2), is 39 cm⁻¹, moving the atoms mostly perpendicular to c, with 65% of its kinetic energy on Rb and 27% on O (16% on O1 and 11% on O2). Under 40 cm⁻¹ the fit can be off by tens of cm⁻¹, and can hide a weak instability. A mode can be low because its atoms are heavy, so these shares needn't show which atom is held most loosely.", "A separate calculation of its harmonic spectrum, by frozen waves, found no imaginary mode at its own wavevectors."]}, "run_times": {"this_property": ["Drawing of randomly displaced supercells: 3 s on 4 vCPUs (AMD EPYC).", "r²SCAN single point, 44 runs: from 9 s (108 atoms, 2 k-points) to 43 s (180 atoms, 4 k-points) on 16 vCPUs, summing to 15 min.", "r²SCAN DFPT permittivity and Born charges with their ground state (36 atoms, 25 k-points, further k-points of its own for the field's response): 23 s on 16 vCPUs (AMD EPYC).", "phono3py and FourPhonon, phonon Boltzmann transport with three-phonon scattering and randomly sampled four-phonon processes, after a fit of force constants to given forces (36 atoms, 225 three-phonon q-points): 13 min on 16 vCPUs (AMD EPYC).", "Together these used 7.5 vCPU-hours."]}}